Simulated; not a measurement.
{"formula": "Nb4Co2N", "space_group": "Fd-3m", "property": "magnetocrystalline anisotropy and orbital moments", "method": {"name": "r²SCAN with spin–orbit coupling, by second variation with a local stand-in for r²SCAN's exchange–correlation kernel in the spins' response", "program": "dft", "known_error": "We haven't tested its orbital moments against measurements."}, "notes": ["Orbital moments are means over a site's atoms, within atomic spheres, in second variation, and positive where parallel to the atom's spin.", "The finest k-mesh has 125 points, with 211 empty bands and a smearing of 0.1 eV.", "An element's sites are numbered as they come in the structure.", "The remaining notes are on the crystal's structure and ground state.", "r²SCAN can give a metal moments that are too large, or that the real one lacks, and can choose the wrong order."], "structure": {"origin_choice": 2, "cell": {"a": 11.601}, "sites": [["Nb", "16c", 0, 0, 0], ["Nb", "48f", 0.4385, 0.125, 0.125], ["Co", "32e", 0.2076, 0.2076, 0.2076], ["N", "16d", 0.5, 0.5, 0.5]], "relaxed_in": "r²SCAN", "starting_structure": "a calculated one from the Materials Project"}, "values": {"anisotropy_constant_MJ_per_m3": null, "spin_magnetisation_T": 0.36, "orbital_moments_μB": {"spins along a": {"Nb1": -0.006, "Nb2": 0.004, "Co": 0.086}}}, "ground_state": {"method": "r²SCAN", "program": "dft", "energy_above_hull_meV_per_atom": 0, "magnetic_order": "ferromagnetic"}, "notes_on_the_results": {"notes": ["Spin–orbit coupling is added to the collinear state by second variation. In r²SCAN the spin moments within atomic spheres are Nb1 −0.08, Nb2 0.09, Co 1.41 μB.", "The crystal and its order are cubic, so to second order in the coupling no direction is favoured. The fourth-order constant that is left isn't calculated. In a metal it is usually some hundredths of a MJ/m³, but can be much more where an atom has a large orbital moment."]}, "run_times": {"this_property": ["r²SCAN single point with force-theorem magnetic anisotropy (28 atoms, 5×5×5 k-mesh, spin-polarised): 72 s on 16 vCPUs (AMD EPYC)."]}}